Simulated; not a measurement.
{"formula": "InCrSnF6", "space_group": "P3m1", "property": "dielectric response", "method": {"name": "r²SCAN+U+rVV10 (U = 1 eV on Cr) finite displacements for the vibrations and the Born charges, by forces and Berry phases, and HSE06 perturbation theory for the electronic permittivity, at 0 K, in its magnetic order and averaged over that order's domains", "program": "dft", "known_error": "In our tests of this method on magnetic insulators in which HSE06 gave a value, most of them with a U, the electronic permittivity was typically 5% from the measured one (12 crystals, whose mean errors reached 10%), and the static one typically 7% (15, many measured at room temperature, whose mean errors reached 21%), but no tested crystal was made of layers or chains."}, "notes": ["Perturbation theory here doesn't take r²SCAN with spin, so the electronic permittivity is HSE06's, on the same structure.", "The indices and the reflectance, at normal incidence, hold well below the gap and above the vibrations, and the polarisability is by Clausius and Mossotti's relation. A single permittivity is a mean over directions, and the single index and the reflectance follow from the mean electronic permittivity. The principal indices are listed lowest first, and the birefringence is their spread.", "Tensors have x along a and y in the plane of a and b, and a Born tensor is that of the atom at its site's listed position, with a row for each direction of the field. An element's sites are numbered in the structure's order.", "The listed frequencies are harmonic, at Γ and transverse, with each degenerate set given once. Stability away from Γ wasn't calculated.", "The values leave out spin–orbit coupling.", "The remaining notes are on the crystal's structure and ground state.", "In our tests on five chlorides and bromides, the gap in r²SCAN with a U was up to 1.5 eV too narrow. We have tested no fluoride, whose gap may be several eV too narrow.", "r²SCAN+U+rVV10 can choose the wrong magnetic order, or give one to a crystal that really has none."], "caution": "Some of these results are doubtful; see the notes after them.", "values": {"static_permittivity": null, "electronic_permittivity": 3.27, "ionic_permittivity": null, "refractive_index": 1.81, "principal_refractive_indices": [1.753, 1.835, 1.835], "birefringence": 0.082, "reflectance_below_the_gap": 0.083, "electronic_polarisability_Å3_per_formula_unit": 14.3, "static_permittivity_tensor": null, "electronic_permittivity_tensor": [[3.37, 0, 0], [0, 3.37, 0], [0, 0, 3.07]], "born_charges_e": [{"site": "In", "mean": 1.98, "tensor": [[1.89, 0, 0], [0, 1.89, 0], [0, 0, 2.16]]}, {"site": "Cr", "mean": 3.36, "tensor": [[3.86, 0, 0], [0, 3.86, 0], [0, 0, 2.38]]}, {"site": "Sn", "mean": 3.1, "tensor": [[3.37, 0, 0], [0, 3.37, 0], [0, 0, 2.54]]}, {"site": "F1", "mean": -1.39, "tensor": [[-1.63, 0.19, 0.77], [0.19, -1.41, -0.45], [0.51, -0.29, -1.14]]}, {"site": "F2", "mean": -1.42, "tensor": [[-1.75, 0.39, -0.21], [0.39, -1.29, 0.12], [0.03, -0.01, -1.22]]}], "infrared_active_frequencies_cm-1": [38, 82, 93, 126, 137, 213, 253, 279, 301, 358, 398, 472, 514, 542], "permittivity_that_each_adds": null, "other_optical_frequencies_cm-1": [52, 215], "highest_polar_longitudinal_frequency_cm-1": 591}, "structure": {"cell": {"a": 5.739, "c": 4.878}, "sites": [["In", "1a", 0, 0, 0], ["Cr", "1b", "1/3", "2/3", 0.4353], ["Sn", "1c", "2/3", "1/3", 0.5207], ["F", "3d", 0.1749, 0.8251, 0.6472], ["F", "3d", 0.5016, 0.4984, 0.2263]], "relaxed_in": "r²SCAN+U+rVV10 (U = 1 eV on Cr)", "starting_structure": "a calculated one from the Alexandria database"}, "ground_state": {"method": "r²SCAN+U+rVV10", "program": "dft", "energy_above_hull_meV_per_atom": 69, "magnetic_order": "ferromagnetic", "kind_of_order_is_decided_in_this_method": false}, "notes_on_the_results": {"notes": ["The static permittivity is too unsure to count as a result. It rests on a polar vibration so soft, at 38 cm⁻¹, that a small error in the forces would change it by more than a fifth. As calculated, the static permittivity would be 39.3 in the plane of a and b and 7.90 along c, with a mean of 28.8. The polar vibrations' mean frequency, weighted by what each adds and taken over inverse squares, is only roughly 44 cm⁻¹.", "The lowest optical vibration's kinetic energy is 69% F and 29% Sn, and the highest one's 81% F and 18% Cr.", "For comparison, the crystal was relaxed again and calculated wholly in PBEsol, with a U of 2.8 eV on Cr, without dispersion forces. Its volume there is 7.2% larger. Its gap on the k-mesh is then 2.72 eV. That gives a mean electronic permittivity of 3.42 and no firm static one, with the lowest vibration at 44i cm⁻¹. That relaxation, and any run in PBEsol with phonons or Berry phases, count in this record's times, but not in its values.", "The remaining notes are on the crystal's structure and ground state.", "The crystal's relaxation began in space group P3 with 9 atoms in the primitive cell, and ended within 0.03 Å of the higher symmetry of space group P3m1.", "The magnetic order is undecided, since the lowest states are too close to rank with confidence.", "The gap depends on the order: in r²SCAN+U+rVV10 and on the same k-points, another state, with opposed spins and no net moment, has a gap that is 0.14 eV wider."]}, "run_times": {"this_property": ["r²SCAN+U+rVV10 finite-difference Γ-point phonons with their ground state (9 atoms, 150 k-points, spin-polarised): 2.9 min on 16 vCPUs (Intel Xeon).", "r²SCAN+U+rVV10 single point with Berry-phase polarisation (9 atoms, 150 k-points, spin-polarised): 20 s on 4 vCPUs (Intel Xeon).", "r²SCAN+U+rVV10 single point with Berry-phase polarisation, 18 runs (9 atoms, 150 k-points, spin-polarised): 13 to 24 s each on 16 vCPUs (Intel Xeon), summing to 5.3 min.", "HSE06 single point (9 atoms, 36 k-points, spin-polarised): 35 s on 16 vCPUs (Intel Xeon).", "HSE06 DFPT permittivity and Born charges with their ground state (9 atoms, 36 k-points, further k-points of its own for the field's response, spin-polarised): 4.5 min on 16 vCPUs (Intel Xeon).", "PBEsol+U single point (9 atoms, 80 k-points, spin-polarised): 10 s on 4 vCPUs (Intel Xeon).", "PBEsol+U relaxation, 2 runs (9 atoms, 80 k-points, spin-polarised): 14 s (2 steps) and 43 s (10 steps) on 4 vCPUs (Intel Xeon).", "PBEsol+U relaxation (9 atoms, 324 k-points, spin-polarised, 2 steps): 12 s on 16 vCPUs (Intel Xeon).", "PBEsol+U single point with band energies, 2 runs (9 atoms, 324 k-points, spin-polarised): 13 s (bands at 63 k-points) and 15 s (bands at 95 k-points) on 16 vCPUs (Intel Xeon).", "PBEsol+U single point with band energies (9 atoms, 324 k-points, bands at 48 k-points, spin-polarised): 44 s on 4 vCPUs (Intel Xeon).", "PBEsol+U DFPT Γ-point phonons, permittivity and Born charges with their ground state (9 atoms, 5×5×5 k-mesh, further k-points of its own for the field's response, spin-polarised): 48 s on 16 vCPUs (Intel Xeon).", "Together these used 4.1 vCPU-hours."]}}